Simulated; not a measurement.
{"formula": "Ag2CdZn3Ga2S8", "space_group": "P1", "property": "point defect", "of": {"defect": "Co on Zn's site", "site": ["Zn", "1a", 0.9888, 0.4995, 0.7581]}, "method": {"name": "r²SCAN supercell at one k-point, searched from several starting structures in PBEsol, corrected for its size, and set against HSE06's band edges", "program": "VASP 6.6.1, with our DFT code for the band edges and the permittivity, and pydefect 0.10.1 for the correction", "known_error": "Twenty-nine levels of Ti to Cu, nearly all in tetrahedral semiconductors, were 0.2 eV from measured ones on average, but both in gaps of over 3.5 eV were 0.8 too high; formation energies were 0.5 eV off for Schottky and Frenkel pairs, nearly all in halides, and a like calculation of neutral oxygen vacancies was 0.8 eV off."}, "notes": ["Where Co has a partly filled d or f shell, its levels are less sure, since r²SCAN misplaces such a shell.", "The remaining notes are on the crystal's structure and ground state.", "r²SCAN puts Cu's and Ag's filled d levels too high, so such a compound's gap is typically 0.6 to 1.1 eV too narrow, and can close."], "caution": "Some of these results are doubtful; see the notes after them.", "values": {"host_band_gap_eV": 2.66, "stable_charges": [1, 0, -1], "transition_levels": [{"charges": "+1/0", "above_valence_band_eV": 0.3, "below_conduction_band_eV": 2.37}, {"charges": "0/-1", "above_valence_band_eV": 2.47, "below_conduction_band_eV": 0.19}], "formation_energy_with_fermi_level_at_valence_band_top_eV": {"+1": -0.31, "0": -0.01, "-1": 2.46}, "formation_energy_with_fermi_level_in_mid_gap_eV": -0.01, "growth_for_these_energies": {"favours_the_defect": "most", "chemical_potentials_from_elements_at_0_K_eV": {"Co": -0.25, "Zn": -1.2}, "in_equilibrium_with": ["the phases into which the crystal would decompose, in its place", "solid CdS from the Materials Project", "solid AgGaS₂ from the Materials Project", "solid CoS from our own calculations"]}, "unpaired_electrons": {"+1": 4, "0": 3, "-1": 2}, "capture_of_a_carrier": {"charge_before": 1, "captures": "electron", "zero_phonon_line_eV": 2.37, "relaxation_energy_eV": 0.17, "mean_phonon_energy_meV": null, "huang_rhys_factor": null, "classical_barrier_to_nonradiative_capture_eV": null, "emission_peak_if_radiative_eV": 2.19, "emission_width_at_300_K_eV": 0.22}}, "structure": {"cell": {"a": 6.421, "b": 6.683, "c": 7.917, "alpha": 90.15, "beta": 90.03, "gamma": 89.86}, "sites": [["Ag", "1a", 0, 0, 0], ["Ag", "1a", 0.4882, 0.3203, 0.515], ["Cd", "1a", 0.9903, 0.4999, 0.2605], ["Zn", "1a", 0.4889, 0.8412, 0.2557], ["Zn", "1a", 0.4868, 0.833, 0.7584], ["Zn", "1a", 0.9888, 0.4995, 0.7581], ["Ga", "1a", 0.4896, 0.3445, 1.0032], ["Ga", "1a", 0.985, 0.9879, 0.5137], ["S", "1a", 0.3424, 0.9647, 0.5087], ["S", "1a", 0.3532, 0.5067, 0.775], ["S", "1a", 0.3851, 0.5047, 0.2431], ["S", "1a", 0.3915, 0.0129, 0.0058], ["S", "1a", 0.8438, 0.3524, 0.9934], ["S", "1a", 0.8523, 0.8547, 0.2726], ["S", "1a", 0.8528, 0.823, 0.7412], ["S", "1a", 0.8839, 0.3138, 0.5241]], "relaxed_in": "r²SCAN", "starting_structure": "a calculated one from the Materials Project"}, "ground_state": {"method": "r²SCAN", "program": "our DFT code", "energy_above_hull_meV_per_atom": 8, "magnetic_order": "none"}, "notes_on_the_results": {"notes": ["Charges from +3 to −3 were calculated, in a supercell of 64 atoms whose images lie 12.2 Å apart. There, at one mean-value k-point, away from Γ, VASP relaxed 37 defect structures with PBEsol, and then, with r²SCAN, the best at each charge that the defect held. A relaxation stops, often at its first step in the second functional, once it is predicted to gain under 4 meV more in the first or 8 meV in the second, and that gain is counted. One that runs out of steps may have up to 50 meV left. The size correction (after Kumagai and Oba) uses a static permittivity of 8.6 to 9.0 by axis. Of three sites it is on the one that is lowest at a charge of +1, by 0.20 and 0.30 eV in PBEsol. Its other charges were started only there, and on another site its levels may differ.", "Aligned by the mean electrostatic potential, HSE06's valence-band top lies 0.47 eV below r²SCAN's, and its conduction-band bottom 0.21 eV above r²SCAN's, whose gap is 1.99 eV with the supercell's settings. Unless it is said below, a deep level stays put while those edges move, so its depth changes by that edge's shift.", "At a charge of +1, with four unpaired electrons and 72% of the atoms' spin on one Co, it has 4 S at 2.24 to 2.28 Å, where Zn had 4 S at 2.31 to 2.34 Å. At a charge of 0, with three unpaired electrons and 88% of the atoms' spin on one Co, it has 4 S at 2.27 to 2.33 Å, where Zn had 4 S at 2.31 to 2.34 Å. At a charge of −1, with two unpaired electrons and 94% of the atoms' spin on one Co, it has 4 S at 2.27 Å, where Zn had 4 S at 2.31 to 2.34 Å.", "These energies put the crystal 8 meV per atom above its competing phases of other formulas, which is within the functional's error, so it is taken as level with them, which narrows the chemical potentials' range or fixes them.", "At a charge of +1 the defect can capture an electron from the conduction-band bottom, which frees 2.37 eV. The atoms then move, by 1.0 amu^½ Å in mass-weighted distance, and give 0.17 eV to phonons, so the emission peaks at 2.19 eV. Of that relaxation, 0.09 eV is the correction for the cell's size, mostly for the ions' polarisation beyond it. The motion and its forces are only those within the cell. They relax too little within the cell for the phonons' energy to be told from noise, but by a classical estimate the band is 0.22 eV wide at half its height at 300 K. As it came, that energy is 37 meV, for a Huang–Rhys factor of 4.7, which is only for information. The two states' parabolas cross 7.0 eV up, which is the classical barrier to capture without light. Any error in HSE06's gap passes into these energies. This isn't the light of a transition within Co's own d or f shells, which wasn't calculated. With so little relaxation the barrier can't be told from noise either. In our tests in GaN, this method's emission peaks were 0.15 to 0.9 eV too low.", "With the Fermi level at the valence-band top, the formation energy is 0.72 eV at a charge of +3 and 10.93 eV at −3. By these runs those charges are never stable, and in a larger cell the defect may not keep them.", "With the Fermi level less than 0.31 eV above the valence-band top, or less than 0.20 eV below the conduction-band bottom, its energy is below zero, so it would form until it had pushed the Fermi level back. When neutral it costs about nothing, so it mixes freely with the host.", "The level (+1/0) lies inside r²SCAN's own valence band, and would leave the gap if it moved with that edge to HSE06's. The level (0/−1) lies inside r²SCAN's own conduction band, and would leave the gap if it moved with that edge to HSE06's. Only the nearest neighbours are listed, so longer bonds may be left out. HSE06 often makes so wide a gap too narrow, by a few tenths of an eV or, in the widest, by over 2 eV, so levels may lie further from one edge or both than is given, and one just inside the true gap may be missed. The edges' error also passes into the formation energies of charged states, and of those with a shallow or localised carrier."]}, "run_times": {"this_property": ["Our DFT code, r²SCAN single point (16 atoms, 36 k-points): 23 s on 4 vCPUs (AMD EPYC).", "Our DFT code, HSE06 single point with band energies (16 atoms, 36 k-points, bands at 1 k-point): 5.1 min on 16 vCPUs (AMD EPYC).", "Our DFT code, r²SCAN single point with band energies (16 atoms, 60 k-points, bands at 4 k-points): 17 s on 16 vCPUs (AMD EPYC).", "Our DFT code, r²SCAN DFPT Γ-point phonons, permittivity and Born charges with their ground state (16 atoms, 48 k-points, further k-points of its own for the field's response): 3.4 min on 16 vCPUs (AMD EPYC).", "pydefect, finite-size charge corrections, 43 runs: 2 to 4 s each on 4 vCPUs, summing to 92 s.", "Its runs, timed or not, include those on the perfect crystal, and any on an element, but not those behind its hull of competing phases."]}}